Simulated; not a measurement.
{"material": "amorphous Al₆₂Si₂₁B₁₇ oxynitride with 47% N", "family": "silicate glasses and oxynitrides", "design": {"base": "Al", "second": "Si", "second_percent": 21, "third": "B", "third_percent": 17, "fourth": null, "fourth_percent": 0, "nitrogen": 47}, "nominal_atomic_percent": {"Al": 26.96, "B": 7.39, "N": 26.56, "O": 29.95, "Si": 9.13}, "method": "One cell of this glass, which learned potentials quenched from the melt and DFT then relaxed. One cell's values scatter about the glass's. Springs kept the hot anions from pairing. So fast a quench leaves more disorder than a real glass has, and the composition may really crystallise or unmix. VASP then calculated the cells in r²SCAN+rVV10 at one k-point, without spin. A learned potential proposes how the ions follow a strain or a field, and directions in which it slides are pinned. That can leave one cell's modulus a fifth too high. The moduli are Voigt's averages, an upper bound. Neighbours are counted within 1.32 times the cation's usual distance to its three nearest anions, and their means are over the cations. The mean bond length averages each kind of bond's median. The formation energy is from the elements' crystals and molecules, with no correction. The electrons' responses are plain r²SCAN's. The spectrum is of independent electrons on a finer mesh, with the empty bands raised by HSE06's shift. Tauc's line is fitted where α is 30,000 to 200,000 per cm, and no gap is given where it ends well below the cells' lowest transitions. The index is at 633 nm, from ε∞ in a finite field, with that spectrum's dispersion.", "check_against_measurements": {"summary": "Against measurements on dense films and bulk glasses of oxides and oxynitrides, this method's mean error, and its root-mean-square error in a change, were: density 1% low and 5% (45 cases); Young's modulus 18% low and 21% (29 cases); index 1% high and 3% (34 cases); dielectric constant κ 3% low and 37% (76 cases); Tauc gap 13% low and 23% (31 cases, and 1 with no value). Over amorphous materials of all sorts, they were 1% high and 2% for 50 bond lengths, and 1% high and 13% for 53 coordination numbers. No formation energy or thermal conductivity was compared.", "properties": {"density": {"bar": "met", "least_change_taken_as_resolved": "12%"}, "Young's modulus": {"bar": "missed, with an error in a change of 21% (23% among films), against a bar of 11% and 64% for predicting no change", "least_change_taken_as_resolved": "26%"}, "refractive index": {"bar": "missed, with an error in a change of 4.1% among films, against a bar of 3.5% and 19% for predicting no change", "least_change_taken_as_resolved": "7%"}, "dielectric constant κ": {"bar": "missed, with an error in a change of 37% (45% among films), against a bar of 15% and 90% for predicting no change", "least_change_taken_as_resolved": "45%"}, "Tauc gap": {"bar": "missed, with an error in a change of 23%, against a bar of 9% and 39% for predicting no change", "least_change_taken_as_resolved": "26%"}, "mean bond length": {"bar": "missed, with an error in a change of 2.7% among films, against a bar of 2% and 22% for predicting no change", "least_change_taken_as_resolved": "4%"}, "mean coordination number": {"bar": "missed, with an error in a change of 13% (15% among films), against a bar of 10% and 69% for predicting no change", "least_change_taken_as_resolved": "17%"}}}, "atoms_in_the_cell": {"Al": 27, "B": 7, "N": 26, "O": 30, "Si": 9}, "density_g_per_cm3": 3.075, "youngs_modulus_gpa": 205.756, "mean_coordination": 4.256, "mean_bond_length_angstrom": 1.788, "formation_energy_ev_per_atom": -2.161, "static_dielectric_constant": 8.914, "refractive_index": 1.862, "tauc_gap_ev": 4.842, "bulk_modulus_gpa": 149.599, "shear_modulus_gpa": 80.957, "electronic_dielectric_constant": 3.387, "hse06_gap_between_levels_at_gamma_ev": 4.543, "failures": [], "structure_from_the_learned_potential": {"cubic_cell_side_angstrom": 10.099, "positions_angstrom": {"Al": [[6.657, 6.478, 9.233], [2.607, 1.864, 2.167], [3.204, 7.923, 1.939], [0.225, 2.421, 4.426], [8.672, 4.398, 4.323], [3.62, 2.346, 9.453], [0.208, 8.817, 0.847], [8.119, 8.828, 3.15], [4.051, 6.13, 4.311], [1.689, 0.651, 6.236], [7.114, 8.996, 0.758], [6.846, 6.41, 4.926], [1.326, 8.292, 3.899], [6.753, 6.167, 2.054], [3.725, 8.858, 5.345], [8.697, 5.124, 7.287], [7.7, 1.359, 3.042], [3.28, 3.335, 5.836], [6.507, 3.204, 0.79], [1.977, 8.448, 8.231], [5.621, 3.819, 8.401], [4.788, 6.99, 7.226], [3.889, 9.713, 0.167], [1.071, 3.963, 2.278], [8.767, 4.6, 1.05], [9.336, 7.871, 8.071], [1.268, 4.611, 9.271]], "B": [[6.113, 0.905, 9.261], [5.411, 9.73, 2.728], [0.022, 1.187, 1.778], [1.533, 5.198, 4.582], [2.966, 6.738, 9.993], [4.298, 1.304, 4.201], [6.273, 0.144, 5.174]], "N": [[4.698, 3.701, 0.221], [6.041, 0.28, 6.627], [5.098, 5.09, 2.831], [8.441, 9.078, 7.024], [4.282, 2.841, 7.488], [8.436, 2.904, 0.592], [7.066, 9.923, 9.309], [3.36, 6.239, 1.186], [1.562, 2.545, 6.06], [1.571, 0.18, 8.053], [5.21, 6.945, 5.472], [6.538, 2.241, 9.199], [9.541, 8.477, 4.466], [4.461, 9.218, 1.826], [6.75, 9.993, 2.242], [9.586, 2.038, 8.218], [0.553, 4.33, 3.985], [0.83, 2.127, 2.446], [4.681, 2.65, 4.634], [2.847, 4.969, 5.04], [4.675, 0.678, 8.953], [8.533, 6.051, 5.643], [0.264, 4.632, 7.822], [7.58, 0.13, 4.623], [2.993, 8.175, 9.8], [5.108, 0.006, 4.236]], "O": [[0.486, 7.492, 6.891], [1.988, 9.321, 5.122], [2.454, 5.883, 9.044], [3.091, 1.169, 0.673], [1.019, 6.576, 4.555], [6.104, 7.918, 8.02], [3.104, 1.131, 3.604], [7.039, 7.344, 3.403], [2.836, 3.69, 2.069], [8.648, 2.674, 3.722], [7.544, 3.994, 8.072], [3.351, 8.03, 7.027], [6.366, 2.7, 2.549], [3.551, 0.54, 6.249], [7.041, 5.087, 0.481], [8.287, 5.226, 2.618], [6.411, 7.367, 0.668], [3.216, 7.637, 3.762], [10.067, 0.819, 5.428], [1.807, 2.764, 9.32], [5.399, 5.604, 8.241], [8.711, 8.347, 1.41], [8.297, 6.504, 8.502], [9.105, 3.477, 5.951], [0.365, 8.171, 9.344], [0.451, 4.807, 0.821], [9.214, 0.461, 2.471], [6.778, 4.527, 4.662], [0.342, 0.607, 0.459], [1.41, 8.479, 2.127]], "Si": [[4.657, 1.131, 7.267], [5.694, 3.676, 3.742], [8.214, 2.692, 9.017], [9.834, 7.102, 5.473], [6.918, 9.334, 7.707], [8.936, 9.756, 5.532], [0.221, 3.156, 6.999], [4.026, 4.722, 1.468], [0.817, 1.309, 9.026]]}}, "structure_relaxed_by_dft": {"cubic_cell_side_angstrom": 10.088, "positions_angstrom": {"Al": [[6.645, 6.47, 9.222], [2.6, 1.861, 2.161], [3.192, 7.919, 1.928], [0.229, 2.422, 4.427], [8.666, 4.391, 4.318], [3.611, 2.342, 9.437], [0.198, 8.812, 0.853], [8.108, 8.834, 3.146], [4.056, 6.129, 4.301], [1.694, 0.654, 6.227], [7.095, 8.986, 0.76], [6.85, 6.404, 4.917], [1.341, 8.282, 3.893], [6.753, 6.161, 2.047], [3.722, 8.852, 5.33], [8.689, 5.107, 7.271], [7.686, 1.362, 3.035], [3.285, 3.337, 5.837], [6.494, 3.193, 0.784], [1.974, 8.429, 8.213], [5.613, 3.822, 8.396], [4.775, 6.98, 7.214], [3.865, 9.704, 0.162], [1.069, 3.962, 2.281], [8.752, 4.585, 1.048], [9.332, 7.852, 8.077], [1.267, 4.599, 9.266]], "B": [[6.105, 0.901, 9.248], [5.393, 9.727, 2.72], [0.008, 1.192, 1.773], [1.541, 5.19, 4.582], [2.97, 6.722, 9.984], [4.285, 1.301, 4.224], [6.262, 0.145, 5.17]], "N": [[4.696, 3.691, 0.228], [6.037, 0.292, 6.624], [5.096, 5.086, 2.839], [8.433, 9.054, 7.015], [4.272, 2.849, 7.487], [8.424, 2.886, 0.594], [7.062, 9.911, 9.298], [3.358, 6.231, 1.198], [1.563, 2.549, 6.044], [1.571, 0.17, 8.042], [5.217, 6.941, 5.462], [6.529, 2.233, 9.169], [9.537, 8.477, 4.462], [4.439, 9.226, 1.822], [6.733, 9.99, 2.24], [9.573, 2.022, 8.199], [0.554, 4.327, 3.987], [0.824, 2.123, 2.439], [4.705, 2.639, 4.656], [2.858, 4.966, 5.034], [4.665, 0.676, 8.944], [8.535, 6.045, 5.633], [0.261, 4.623, 7.819], [7.57, 0.124, 4.621], [2.999, 8.156, 9.78], [5.09, 10.086, 4.24]], "O": [[0.496, 7.489, 6.891], [1.986, 9.326, 5.112], [2.47, 5.846, 9.042], [3.078, 1.172, 0.668], [1.025, 6.576, 4.549], [6.093, 7.907, 8.005], [3.092, 1.175, 3.616], [7.044, 7.338, 3.396], [2.83, 3.685, 2.068], [8.642, 2.666, 3.718], [7.528, 3.99, 8.054], [3.344, 8.022, 7.003], [6.358, 2.696, 2.546], [3.55, 0.563, 6.236], [7.033, 5.073, 0.482], [8.277, 5.212, 2.619], [6.398, 7.357, 0.666], [3.218, 7.64, 3.761], [10.055, 0.826, 5.429], [1.796, 2.755, 9.299], [5.381, 5.601, 8.242], [8.692, 8.334, 1.413], [8.285, 6.491, 8.489], [9.095, 3.478, 5.945], [0.372, 8.149, 9.347], [0.443, 4.794, 0.822], [9.193, 0.457, 2.462], [6.78, 4.525, 4.66], [0.342, 0.595, 0.452], [1.403, 8.468, 2.12]], "Si": [[4.655, 1.143, 7.261], [5.695, 3.668, 3.749], [8.207, 2.677, 9.005], [9.83, 7.106, 5.468], [6.909, 9.322, 7.697], [8.927, 9.751, 5.531], [0.226, 3.152, 6.993], [4.022, 4.713, 1.468], [0.813, 1.295, 9.012]]}}, "run_times": ["melt and quench on the learned potential PET-MAD-S 1.6, 6 runs (99 to 101 atoms): 6,275 to 7,708 s each on 4 vCPUs (AMD EPYC).", "r²SCAN+rVV10 relaxation in VASP, 6 runs (99 to 101 atoms): 158 to 467 s each on 16 vCPUs (AMD EPYC, Intel Xeon).", "r²SCAN response to a field in VASP, 4 runs (99 to 101 atoms): 450 to 687 s each on 16 vCPUs (AMD EPYC, Intel Xeon).", "r²SCAN+rVV10 force constants in VASP, 4 runs (99 to 101 atoms): 313 to 655 s each on 16 vCPUs (AMD EPYC).", "r²SCAN+rVV10 elastic constants in VASP, 6 runs (99 to 101 atoms): 423 to 711 s each on 16 vCPUs (AMD EPYC, Intel Xeon).", "HSE06 levels in VASP, 4 runs (99 to 101 atoms): 61 to 104 s each on 16 vCPUs (AMD EPYC, Intel Xeon).", "r²SCAN optical spectrum in VASP, 4 runs (99 to 101 atoms): 278 to 515 s each on 16 vCPUs (AMD EPYC, Intel Xeon)."]}